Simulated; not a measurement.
{"material": "amorphous Si₀.₉Mg₀.₁O₁.₁₆N₀.₅ on GaN", "family": "amorphous insulators on GaN and silicon carbide", "design": {"channel": "GaN", "host": "Si", "guest": "Mg", "share": 0.1, "nitrogen": 0.3}, "what": "one periodic stack of amorphous Si₀.₉Mg₀.₁O₁.₁₆N₀.₅ and GaN(0001), with two interfaces", "formula": "Ga120Mg5H18N146O63Si44", "method": "Quenched from the melt with the learned potential PET-MAD, and partly relaxed in r²SCAN with the channel's inner planes held. The barriers use this stack's line-up, HSE06 edges for the channel, and dielectric-dependent PBE0 edges for the vibrating glass. The channel is two mirrored halves, whose backs are capped with hydrogen and face each other across a gap.", "check_against_measurements": {"summary": "Barriers for holes were compared with 18 photoemission values from three groups, mostly of simple oxides on GaN. A change of insulator within one group's values was 0.63 eV off, against 1.03 eV for predicting no change, but among the metal oxides alone it was hardly better than predicting no change. Barriers for electrons failed the same check (1.6 eV off, no better than no change), and oxynitrides, the interface's own dipole and the other properties are unchecked.", "properties": {"barrier for holes": {"bar": "missed, with an error in a change of 0.63 eV, where 0.5 was allowed and predicting no change gives 1.03", "least_change_taken_as_resolved": "0.65 eV"}}, "failed": {"barrier for electrons": "an error in a change of 1.63 eV, against a bar of 0.50 and 1.60 for predicting no change"}}, "known_limit": "Against 12 measured cases on GaN and SiC, ten of this method's conduction edges were within about 0.8 eV, as often high as low. MgO's was about 3 eV too low, and that of an oxide of Al and Ti 1.5 eV too high. So a change in the barrier for electrons between insulators was no better than predicting none.", "caveats": ["By our own rule, a cell is partly crystallised if its cations' strongest Bragg peak is over half a perfect crystal's. Glassy ones have 0.15 to 0.4 of it, and some lie between.", "The hybrid's gaps of these glasses can miss those of real films by about 2 eV either way. Silica's is 9.9 eV against a measured 8.9 (Afanas'ev and Stesmans, 2000), and MgO's barriers on GaN are 2.3 eV for holes and 0.1 for electrons, against a measured 1.2 and 2.8 (Supardan and colleagues, 2019)."], "against_photoemission": "This very pair wasn't compared. In the check's SiO₂ on GaN, the barrier for holes is within 0.1 eV of the median of 2 series of measurements (whose values span 1.2 eV). Nitrogen moves the valence edge, and this design may miss by another amount.", "quench_ps": 13.8, "partly_crystallised": false, "strongest_bragg_peak_of_the_cations": 0.186, "barriers_ev": {"electrons": 2.09, "holes": 1.402}, "r2scan_gap_at_one_k_point_ev": 0.717, "largest_force_left_ev_angstrom": 0.093, "structure_from_learned_potential": {"lattice_angstrom": [[9.567, 5.524, 0.0], [-9.567, 5.524, 0.0], [0.0, 0.0, 48.565]], "sites_fractional": [["Ga", 0.9954, 0.5, 0.5789], ["Ga", 0.168, 0.8426, 0.5776], ["Ga", 0.0083, 0.0086, 0.573], ["Ga", 0.1745, 0.3416, 0.5772], ["Ga", 0.3368, 0.6671, 0.5792], ["Ga", 0.3347, 0.1734, 0.5758], ["Ga", 0.5033, 0.5046, 0.5786], ["Ga", 0.661, 0.8362, 0.5735], ["Ga", 0.4921, 0.9935, 0.5813], ["Ga", 0.6663, 0.3311, 0.5748], ["Ga", 0.8298, 0.677, 0.5762], ["Ga", 0.8397, 0.1718, 0.5809], ["N", 0.1659, 0.67, 0.5677], ["N", 0.3355, 0.0053, 0.5648], ["N", 0.1719, 0.1756, 0.5625], ["N", 0.3392, 0.5054, 0.5634], ["N", 0.4935, 0.8356, 0.5631], ["N", 0.5017, 0.3379, 0.5641], ["N", 0.6619, 0.669, 0.5628], ["N", 0.8367, 0.0046, 0.5646], ["N", 0.6666, 0.1594, 0.5662], ["N", 0.8317, 0.5075, 0.5647], ["N", 0.0021, 0.8361, 0.5638], ["N", 0.0027, 0.336, 0.5653], ["Ga", 0.1671, 0.6666, 0.5254], ["Ga", 0.3348, 0.0007, 0.5244], ["Ga", 0.1683, 0.1692, 0.523], ["Ga", 0.3347, 0.5012, 0.5241], ["Ga", 0.4977, 0.8334, 0.5238], ["Ga", 0.5, 0.3347, 0.5239], ["Ga", 0.665, 0.6657, 0.5233], ["Ga", 0.8335, 0.0017, 0.524], ["Ga", 0.6665, 0.1634, 0.5252], ["Ga", 0.8338, 0.5012, 0.5242], ["Ga", 0.0005, 0.8328, 0.5234], ["Ga", 0.0002, 0.3329, 0.5249], ["N", 0.0, 0.5, 0.5111], ["N", 0.1667, 0.8333, 0.5111], ["N", 0.0, 0.0, 0.5111], ["N", 0.1667, 0.3333, 0.5111], ["N", 0.3333, 0.6667, 0.5111], ["N", 0.3333, 0.1667, 0.5111], ["N", 0.5, 0.5, 0.5111], ["N", 0.6667, 0.8333, 0.5111], ["N", 0.5, 0.0, 0.5111], ["N", 0.6667, 0.3333, 0.5111], ["N", 0.8333, 0.6667, 0.5111], ["N", 0.8333, 0.1667, 0.5111], ["Ga", 0.0, 0.5, 0.4708], ["Ga", 0.1667, 0.8333, 0.4708], ["Ga", 0.0, 0.0, 0.4708], ["Ga", 0.1667, 0.3333, 0.4708], ["Ga", 0.3333, 0.6667, 0.4708], ["Ga", 0.3333, 0.1667, 0.4708], ["Ga", 0.5, 0.5, 0.4708], ["Ga", 0.6667, 0.8333, 0.4708], ["Ga", 0.5, 0.0, 0.4708], ["Ga", 0.6667, 0.3333, 0.4708], ["Ga", 0.8333, 0.6667, 0.4708], ["Ga", 0.8333, 0.1667, 0.4708], ["N", 0.1667, 0.6667, 0.4576], ["N", 0.3333, 1.0, 0.4576], ["N", 0.1667, 0.1667, 0.4576], ["N", 0.3333, 0.5, 0.4576], ["N", 0.5, 0.8333, 0.4576], ["N", 0.5, 0.3333, 0.4576], ["N", 0.6667, 0.6667, 0.4576], ["N", 0.8333, 1.0, 0.4576], ["N", 0.6667, 0.1667, 0.4576], ["N", 0.8333, 0.5, 0.4576], ["N", 0.0, 0.8333, 0.4576], ["N", 1.0, 0.3333, 0.4576], ["Ga", 0.1667, 0.6667, 0.4173], ["Ga", 0.3333, 1.0, 0.4173], ["Ga", 0.1667, 0.1667, 0.4173], ["Ga", 0.3333, 0.5, 0.4173], ["Ga", 0.5, 0.8333, 0.4173], ["Ga", 0.5, 0.3333, 0.4173], ["Ga", 0.6667, 0.6667, 0.4173], ["Ga", 0.8333, 1.0, 0.4173], ["Ga", 0.6667, 0.1667, 0.4173], ["Ga", 0.8333, 0.5, 0.4173], ["Ga", 0.0, 0.8333, 0.4173], ["Ga", 1.0, 0.3333, 0.4173], ["N", 0.0, 0.5, 0.4041], ["N", 0.1667, 0.8333, 0.4041], ["N", 0.0, 0.0, 0.4041], ["N", 0.1667, 0.3333, 0.4041], ["N", 0.3333, 0.6667, 0.4041], ["N", 0.3333, 0.1667, 0.4041], ["N", 0.5, 0.5, 0.4041], ["N", 0.6667, 0.8333, 0.4041], ["N", 0.5, 0.0, 0.4041], ["N", 0.6667, 0.3333, 0.4041], ["N", 0.8333, 0.6667, 0.4041], ["N", 0.8333, 0.1667, 0.4041], ["Ga", 0.0, 0.5, 0.3638], ["Ga", 0.1667, 0.8333, 0.3638], ["Ga", 0.0, 0.0, 0.3638], ["Ga", 0.1667, 0.3333, 0.3638], ["Ga", 0.3333, 0.6667, 0.3638], ["Ga", 0.3333, 0.1667, 0.3638], ["Ga", 0.5, 0.5, 0.3638], ["Ga", 0.6667, 0.8333, 0.3638], ["Ga", 0.5, 0.0, 0.3638], ["Ga", 0.6667, 0.3333, 0.3638], ["Ga", 0.8333, 0.6667, 0.3638], ["Ga", 0.8333, 0.1667, 0.3638], ["N", 0.1667, 0.6667, 0.3506], ["N", 0.3333, 1.0, 0.3506], ["N", 0.1667, 0.1667, 0.3506], ["N", 0.3333, 0.5, 0.3506], ["N", 0.5, 0.8333, 0.3506], ["N", 0.5, 0.3333, 0.3506], ["N", 0.6667, 0.6667, 0.3506], ["N", 0.8333, 1.0, 0.3506], ["N", 0.6667, 0.1667, 0.3506], ["N", 0.8333, 0.5, 0.3506], ["N", 0.0, 0.8333, 0.3506], ["N", 1.0, 0.3333, 0.3506], ["H", 0.3333, 1.0, 0.3296], ["H", 0.1667, 0.1667, 0.3296], ["H", 0.3333, 0.5, 0.3296], ["H", 0.5, 0.8333, 0.3296], ["H", 0.6667, 0.6667, 0.3296], ["H", 0.6667, 0.1667, 0.3296], ["H", 0.8333, 0.5, 0.3296], ["H", 0.0, 0.8333, 0.3296], ["H", 1.0, 0.3333, 0.3296], ["Ga", 0.0055, 0.5034, 0.0014], ["Ga", 0.1747, 0.8378, 0.9971], ["Ga", 0.9857, 0.9888, 0.9995], ["Ga", 0.157, 0.3398, 0.9994], ["Ga", 0.3421, 0.6664, 0.0012], ["Ga", 0.3461, 0.1896, 0.9934], ["Ga", 0.5216, 0.509, 0.9988], ["Ga", 0.6875, 0.8407, 0.0027], ["Ga", 0.515, 0.004, 0.9956], ["Ga", 0.6741, 0.3338, 0.0029], ["Ga", 0.8146, 0.6629, 0.9959], ["Ga", 0.8401, 0.173, 0.0028], ["N", 0.1751, 0.6716, 0.0126], ["N", 0.3424, 0.0113, 0.008], ["N", 0.1654, 0.1684, 0.0072], ["N", 0.3413, 0.497, 0.0113], ["N", 0.5095, 0.835, 0.0119], ["N", 0.5046, 0.3341, 0.013], ["N", 0.6695, 0.6736, 0.0168], ["N", 0.8394, 0.0099, 0.0165], ["N", 0.6677, 0.1606, 0.0146], ["N", 0.839, 0.5073, 0.0132], ["N", 0.0038, 0.8282, 0.0107], ["N", 0.9993, 0.3395, 0.0165], ["Ga", 0.1674, 0.6677, 0.0532], ["Ga", 0.3355, 0.0026, 0.0509], ["Ga", 0.1669, 0.1664, 0.0518], ["Ga", 0.3355, 0.4998, 0.0526], ["Ga", 0.5021, 0.8347, 0.0528], ["Ga", 0.4996, 0.3328, 0.0531], ["Ga", 0.6675, 0.6671, 0.055], ["Ga", 0.8339, 0.0009, 0.0552], ["Ga", 0.666, 0.1645, 0.054], ["Ga", 0.8344, 0.5022, 0.0532], ["Ga", 0.9998, 0.8307, 0.0518], ["Ga", 0.9997, 0.334, 0.0552], ["N", 0.0, 0.5, 0.0667], ["N", 0.1667, 0.8333, 0.0667], ["N", 0.0, 0.0, 0.0667], ["N", 0.1667, 0.3333, 0.0667], ["N", 0.3333, 0.6667, 0.0667], ["N", 0.3333, 0.1667, 0.0667], ["N", 0.5, 0.5, 0.0667], ["N", 0.6667, 0.8333, 0.0667], ["N", 0.5, 0.0, 0.0667], ["N", 0.6667, 0.3333, 0.0667], ["N", 0.8333, 0.6667, 0.0667], ["N", 0.8333, 0.1667, 0.0667], ["Ga", 0.0, 0.5, 0.107], ["Ga", 0.1667, 0.8333, 0.107], ["Ga", 0.0, 0.0, 0.107], ["Ga", 0.1667, 0.3333, 0.107], ["Ga", 0.3333, 0.6667, 0.107], ["Ga", 0.3333, 0.1667, 0.107], ["Ga", 0.5, 0.5, 0.107], ["Ga", 0.6667, 0.8333, 0.107], ["Ga", 0.5, 0.0, 0.107], ["Ga", 0.6667, 0.3333, 0.107], ["Ga", 0.8333, 0.6667, 0.107], ["Ga", 0.8333, 0.1667, 0.107], ["N", 0.1667, 0.6667, 0.1201], ["N", 0.3333, 1.0, 0.1201], ["N", 0.1667, 0.1667, 0.1201], ["N", 0.3333, 0.5, 0.1201], ["N", 0.5, 0.8333, 0.1201], ["N", 0.5, 0.3333, 0.1201], ["N", 0.6667, 0.6667, 0.1201], ["N", 0.8333, 1.0, 0.1201], ["N", 0.6667, 0.1667, 0.1201], ["N", 0.8333, 0.5, 0.1201], ["N", 0.0, 0.8333, 0.1201], ["N", 1.0, 0.3333, 0.1201], ["Ga", 0.1667, 0.6667, 0.1604], ["Ga", 0.3333, 1.0, 0.1604], ["Ga", 0.1667, 0.1667, 0.1604], ["Ga", 0.3333, 0.5, 0.1604], ["Ga", 0.5, 0.8333, 0.1604], ["Ga", 0.5, 0.3333, 0.1604], ["Ga", 0.6667, 0.6667, 0.1604], ["Ga", 0.8333, 1.0, 0.1604], ["Ga", 0.6667, 0.1667, 0.1604], ["Ga", 0.8333, 0.5, 0.1604], ["Ga", 0.0, 0.8333, 0.1604], ["Ga", 1.0, 0.3333, 0.1604], ["N", 0.0, 0.5, 0.1736], ["N", 0.1667, 0.8333, 0.1736], ["N", 0.0, 0.0, 0.1736], ["N", 0.1667, 0.3333, 0.1736], ["N", 0.3333, 0.6667, 0.1736], ["N", 0.3333, 0.1667, 0.1736], ["N", 0.5, 0.5, 0.1736], ["N", 0.6667, 0.8333, 0.1736], ["N", 0.5, 0.0, 0.1736], ["N", 0.6667, 0.3333, 0.1736], ["N", 0.8333, 0.6667, 0.1736], ["N", 0.8333, 0.1667, 0.1736], ["Ga", 0.0, 0.5, 0.2139], ["Ga", 0.1667, 0.8333, 0.2139], ["Ga", 0.0, 0.0, 0.2139], ["Ga", 0.1667, 0.3333, 0.2139], ["Ga", 0.3333, 0.6667, 0.2139], ["Ga", 0.3333, 0.1667, 0.2139], ["Ga", 0.5, 0.5, 0.2139], ["Ga", 0.6667, 0.8333, 0.2139], ["Ga", 0.5, 0.0, 0.2139], ["Ga", 0.6667, 0.3333, 0.2139], ["Ga", 0.8333, 0.6667, 0.2139], ["Ga", 0.8333, 0.1667, 0.2139], ["N", 0.1667, 0.6667, 0.2271], ["N", 0.3333, 1.0, 0.2271], ["N", 0.1667, 0.1667, 0.2271], ["N", 0.3333, 0.5, 0.2271], ["N", 0.5, 0.8333, 0.2271], ["N", 0.5, 0.3333, 0.2271], ["N", 0.6667, 0.6667, 0.2271], ["N", 0.8333, 1.0, 0.2271], ["N", 0.6667, 0.1667, 0.2271], ["N", 0.8333, 0.5, 0.2271], ["N", 0.0, 0.8333, 0.2271], ["N", 1.0, 0.3333, 0.2271], ["H", 0.3333, 1.0, 0.2481], ["H", 0.1667, 0.1667, 0.2481], ["H", 0.3333, 0.5, 0.2481], ["H", 0.5, 0.8333, 0.2481], ["H", 0.6667, 0.6667, 0.2481], ["H", 0.6667, 0.1667, 0.2481], ["H", 0.8333, 0.5, 0.2481], ["H", 0.0, 0.8333, 0.2481], ["H", 1.0, 0.3333, 0.2481], ["O", 0.718, 0.2912, 0.9692], ["Si", 0.36, 0.5034, 0.6285], ["O", 0.048, 0.1127, 0.7102], ["Si", 0.7993, 0.5838, 0.6756], ["N", 0.1529, 0.0762, 0.662], ["Si", 0.0858, 0.2075, 0.8399], ["O", 0.5052, 0.5069, 0.7157], ["Si", 0.2557, 0.7462, 0.7971], ["O", 0.0422, 0.8129, 0.8712], ["O", 0.9683, 0.8817, 0.8283], ["O", 0.2038, 0.0303, 0.731], ["Mg", 0.6929, 0.9671, 0.8024], ["Si", 0.7207, 0.3816, 0.7718], ["N", 0.7893, 0.2821, 0.658], ["Si", 0.2737, 0.8532, 0.6359], ["Si", 0.3515, 0.8269, 0.9476], ["Mg", 0.3154, 0.0545, 0.6833], ["O", 0.3944, 0.7233, 0.793], ["N", 0.6566, 0.5538, 0.9694], ["Si", 0.0567, 0.8032, 0.8378], ["O", 0.1362, 0.5871, 0.9252], ["N", 0.5133, 0.4967, 0.9135], ["Si", 0.8786, 0.1922, 0.6527], ["O", 0.9286, 0.4328, 0.6132], ["Si", 0.6584, 0.2612, 0.6818], ["Si", 0.3844, 0.536, 0.7264], ["N", 0.5017, 0.1984, 0.6676], ["Si", 0.12, 0.6862, 0.6682], ["Si", 0.1719, 0.0573, 0.6284], ["O", 0.0568, 0.0679, 0.767], ["O", 0.0016, 0.1832, 0.9179], ["O", 0.4034, 0.5311, 0.7635], ["Si", 0.7093, 0.8419, 0.6759], ["N", 0.6484, 0.8257, 0.7675], ["N", 0.8525, 0.0136, 0.6654], ["Si", 0.0469, 0.0178, 0.7353], ["N", 0.5095, 0.9583, 0.9573], ["N", 0.0429, 0.2713, 0.6687], ["O", 0.608, 0.778, 0.9272], ["O", 0.1243, 0.4453, 0.9713], ["Si", 0.3469, 0.355, 0.9234], ["O", 0.5033, 0.993, 0.8012], ["Si", 0.4638, 0.2389, 0.8034], ["O", 0.4757, 0.9105, 0.8504], ["O", 0.6558, 0.8773, 0.6105], ["N", 0.9349, 0.1077, 0.8154], ["O", 0.1859, 0.9166, 0.6174], ["Si", 0.3152, 0.3785, 0.7793], ["Si", 0.0906, 0.4172, 0.8101], ["Mg", 0.845, 0.951, 0.6241], ["O", 0.9977, 0.9509, 0.9115], ["O", 0.4524, 0.2422, 0.7206], ["Si", 0.478, 0.7168, 0.7655], ["O", 0.9587, 0.6401, 0.8297], ["Mg", 0.495, 0.2994, 0.6347], ["O", 0.6472, 0.2983, 0.6121], ["Si", 0.4069, 0.9761, 0.8303], ["O", 0.8383, 0.8621, 0.9745], ["Si", 0.2148, 0.5282, 0.9449], ["O", 0.1282, 0.5509, 0.6796], ["O", 0.8602, 0.5287, 0.7813], ["Si", 0.748, 0.894, 0.7383], ["O", 0.7895, 0.0581, 0.7386], ["O", 0.8004, 0.7339, 0.6114], ["O", 0.938, 0.5404, 0.9589], ["O", 0.9311, 0.1826, 0.9697], ["Si", 0.5095, 0.8195, 0.6281], ["O", 0.7737, 0.7329, 0.8971], ["O", 0.5349, 0.712, 0.8761], ["O", 0.6805, 0.171, 0.7059], ["N", 0.4113, 0.3097, 0.9517], ["Si", 0.0705, 0.1562, 0.7934], ["O", 0.2293, 0.374, 0.6133], ["N", 0.1265, 0.581, 0.7991], ["O", 0.7027, 0.4248, 0.9265], ["Si", 0.6948, 0.1366, 0.7378], ["O", 0.179, 0.1672, 0.8187], ["Si", 0.1764, 0.435, 0.6791], ["O", 0.6772, 0.8301, 0.7084], ["O", 0.2835, 0.8466, 0.7701], ["O", 0.5297, 0.0072, 0.7459], ["Si", 0.0633, 0.6676, 0.9401], ["O", 0.2404, 0.2193, 0.9029], ["Si", 0.5931, 0.8765, 0.8653], ["Si", 0.5948, 0.6668, 0.9026], ["Si", 0.9541, 0.5329, 0.8065], ["Si", 0.7902, 0.3841, 0.6309], ["O", 0.6304, 0.332, 0.8012], ["Si", 0.8861, 0.1824, 0.9384], ["Si", 0.8915, 0.9707, 0.8398], ["O", 0.7511, 0.0268, 0.9357], ["O", 0.4026, 0.828, 0.9161], ["Si", 0.0716, 0.1157, 0.8993], ["N", 0.2559, 0.856, 0.6708], ["N", 0.7014, 0.4374, 0.6963], ["O", 0.637, 0.4381, 0.752], ["O", 0.0341, 0.029, 0.6111], ["N", 0.433, 0.9185, 0.6193], ["N", 0.7315, 0.6995, 0.666], ["N", 0.5202, 0.5047, 0.621], ["Si", 0.9439, 0.794, 0.8976], ["O", 0.8924, 0.8809, 0.736], ["O", 0.424, 0.1331, 0.8305], ["Si", 0.5821, 0.4482, 0.9424], ["O", 0.9263, 0.3764, 0.8154], ["O", 0.2942, 0.2835, 0.7524], ["O", 0.2562, 0.4334, 0.9275], ["O", 0.5708, 0.8239, 0.6593], ["N", 0.231, 0.8471, 0.8244], ["O", 0.6333, 0.9732, 0.8925], ["Si", 0.4315, 0.9962, 0.771], ["Si", 0.6923, 0.6156, 0.6334], ["N", 0.3885, 0.6591, 0.6164], ["N", 0.1915, 0.806, 0.9573], ["Si", 0.0346, 0.112, 0.6767], ["O", 0.4115, 0.3558, 0.8013], ["O", 0.1457, 0.6849, 0.6339], ["N", 0.1464, 0.337, 0.7865], ["O", 0.8685, 0.3118, 0.9276], ["O", 0.4177, 0.6948, 0.7333], ["N", 0.7616, 0.5128, 0.6429], ["O", 0.9733, 0.703, 0.9191], ["O", 0.2387, 0.4417, 0.7109], ["O", 0.3187, 0.1785, 0.6144], ["O", 0.3195, 0.4829, 0.6612], ["Si", 0.8037, 0.3919, 0.9448], ["Mg", 0.81, 0.883, 0.9372], ["O", 0.1349, 0.3727, 0.8399], ["Si", 0.3391, 0.1691, 0.7451], ["N", 0.3975, 0.1307, 0.7741], ["Si", 0.5802, 0.4114, 0.7206], ["O", 0.8657, 0.1515, 0.6194], ["O", 0.9685, 0.6624, 0.6797], ["N", 0.72, 0.9082, 0.8419], ["Si", 0.5795, 0.9226, 0.9252], ["N", 0.0155, 0.0917, 0.8656], ["N", 0.7512, 0.2621, 0.7601], ["O", 0.3425, 0.6731, 0.9601]]}, "structure_after_r2scan": {"lattice_angstrom": [[9.567, 5.524, 0.0], [-9.567, 5.524, 0.0], [0.0, 0.0, 48.565]], "sites_fractional": [["Ga", 0.9916, 0.4957, 0.5798], ["Ga", 0.1654, 0.8387, 0.578], ["Ga", 0.0056, 0.0054, 0.5734], ["Ga", 0.1721, 0.3383, 0.5773], ["Ga", 0.3343, 0.6629, 0.5796], ["Ga", 0.3319, 0.1697, 0.5764], ["Ga", 0.5014, 0.5012, 0.5791], ["Ga", 0.658, 0.8331, 0.5739], ["Ga", 0.4887, 0.9894, 0.5818], ["Ga", 0.6635, 0.3272, 0.5754], ["Ga", 0.8276, 0.6735, 0.5768], ["Ga", 0.8374, 0.1688, 0.5814], ["N", 0.1629, 0.666, 0.5679], ["N", 0.3328, 0.002, 0.5651], ["N", 0.1695, 0.1723, 0.5627], ["N", 0.3377, 0.5023, 0.5635], ["N", 0.4907, 0.8321, 0.5633], ["N", 0.4991, 0.3344, 0.5644], ["N", 0.6603, 0.6665, 0.5632], ["N", 0.834, 0.0016, 0.5648], ["N", 0.6646, 0.1562, 0.5663], ["N", 0.829, 0.5041, 0.565], ["N", 0.9997, 0.833, 0.564], ["N", 0.0007, 0.3333, 0.5655], ["Ga", 0.1666, 0.6661, 0.5257], ["Ga", 0.3347, 0.0005, 0.5247], ["Ga", 0.1681, 0.1689, 0.5233], ["Ga", 0.3347, 0.5009, 0.5243], ["Ga", 0.4974, 0.8333, 0.5241], ["Ga", 0.4997, 0.3343, 0.5242], ["Ga", 0.6648, 0.6655, 0.5236], ["Ga", 0.8332, 0.0014, 0.5242], ["Ga", 0.6662, 0.1629, 0.5254], ["Ga", 0.8334, 0.5009, 0.5245], ["Ga", 0.0002, 0.8324, 0.5237], ["Ga", 0.9999, 0.3327, 0.5251], ["N", 0.0, 0.5, 0.5111], ["N", 0.1667, 0.8333, 0.5111], ["N", 0.0, 0.0, 0.5111], ["N", 0.1667, 0.3333, 0.5111], ["N", 0.3333, 0.6667, 0.5111], ["N", 0.3333, 0.1667, 0.5111], ["N", 0.5, 0.5, 0.5111], ["N", 0.6667, 0.8333, 0.5111], ["N", 0.5, 0.0, 0.5111], ["N", 0.6667, 0.3333, 0.5111], ["N", 0.8333, 0.6667, 0.5111], ["N", 0.8333, 0.1667, 0.5111], ["Ga", 0.0, 0.5, 0.4708], ["Ga", 0.1667, 0.8333, 0.4708], ["Ga", 0.0, 0.0, 0.4708], ["Ga", 0.1667, 0.3333, 0.4708], ["Ga", 0.3333, 0.6667, 0.4708], ["Ga", 0.3333, 0.1667, 0.4708], ["Ga", 0.5, 0.5, 0.4708], ["Ga", 0.6667, 0.8333, 0.4708], ["Ga", 0.5, 0.0, 0.4708], ["Ga", 0.6667, 0.3333, 0.4708], ["Ga", 0.8333, 0.6667, 0.4708], ["Ga", 0.8333, 0.1667, 0.4708], ["N", 0.1667, 0.6667, 0.4576], ["N", 0.3333, 1.0, 0.4576], ["N", 0.1667, 0.1667, 0.4576], ["N", 0.3333, 0.5, 0.4576], ["N", 0.5, 0.8333, 0.4576], ["N", 0.5, 0.3333, 0.4576], ["N", 0.6667, 0.6667, 0.4576], ["N", 0.8333, 1.0, 0.4576], ["N", 0.6667, 0.1667, 0.4576], ["N", 0.8333, 0.5, 0.4576], ["N", 0.0, 0.8333, 0.4576], ["N", 1.0, 0.3333, 0.4576], ["Ga", 0.1667, 0.6667, 0.4173], ["Ga", 0.3333, 1.0, 0.4173], ["Ga", 0.1667, 0.1667, 0.4173], ["Ga", 0.3333, 0.5, 0.4173], ["Ga", 0.5, 0.8333, 0.4173], ["Ga", 0.5, 0.3333, 0.4173], ["Ga", 0.6667, 0.6667, 0.4173], ["Ga", 0.8333, 1.0, 0.4173], ["Ga", 0.6667, 0.1667, 0.4173], ["Ga", 0.8333, 0.5, 0.4173], ["Ga", 0.0, 0.8333, 0.4173], ["Ga", 1.0, 0.3333, 0.4173], ["N", 0.0, 0.5, 0.4041], ["N", 0.1667, 0.8333, 0.4041], ["N", 0.0, 0.0, 0.4041], ["N", 0.1667, 0.3333, 0.4041], ["N", 0.3333, 0.6667, 0.4041], ["N", 0.3333, 0.1667, 0.4041], ["N", 0.5, 0.5, 0.4041], ["N", 0.6667, 0.8333, 0.4041], ["N", 0.5, 0.0, 0.4041], ["N", 0.6667, 0.3333, 0.4041], ["N", 0.8333, 0.6667, 0.4041], ["N", 0.8333, 0.1667, 0.4041], ["Ga", 0.0, 0.5, 0.3638], ["Ga", 0.1667, 0.8333, 0.3638], ["Ga", 0.0, 0.0, 0.3638], ["Ga", 0.1667, 0.3333, 0.3638], ["Ga", 0.3333, 0.6667, 0.3638], ["Ga", 0.3333, 0.1667, 0.3638], ["Ga", 0.5, 0.5, 0.3638], ["Ga", 0.6667, 0.8333, 0.3638], ["Ga", 0.5, 0.0, 0.3638], ["Ga", 0.6667, 0.3333, 0.3638], ["Ga", 0.8333, 0.6667, 0.3638], ["Ga", 0.8333, 0.1667, 0.3638], ["N", 0.1667, 0.6667, 0.3506], ["N", 0.3333, 1.0, 0.3506], ["N", 0.1667, 0.1667, 0.3506], ["N", 0.3333, 0.5, 0.3506], ["N", 0.5, 0.8333, 0.3506], ["N", 0.5, 0.3333, 0.3506], ["N", 0.6667, 0.6667, 0.3506], ["N", 0.8333, 1.0, 0.3506], ["N", 0.6667, 0.1667, 0.3506], ["N", 0.8333, 0.5, 0.3506], ["N", 0.0, 0.8333, 0.3506], ["N", 1.0, 0.3333, 0.3506], ["H", 0.3333, 1.0, 0.3296], ["H", 0.1667, 0.1667, 0.3296], ["H", 0.3333, 0.5, 0.3296], ["H", 0.5, 0.8333, 0.3296], ["H", 0.6667, 0.6667, 0.3296], ["H", 0.6667, 0.1667, 0.3296], ["H", 0.8333, 0.5, 0.3296], ["H", 0.0, 0.8333, 0.3296], ["H", 1.0, 0.3333, 0.3296], ["Ga", 0.0037, 0.4994, 0.0018], ["Ga", 0.1696, 0.834, 0.9974], ["Ga", 0.982, 0.9855, 0.9995], ["Ga", 0.1543, 0.3375, 1.0], ["Ga", 0.3391, 0.6646, 0.0012], ["Ga", 0.3432, 0.1886, 0.9928], ["Ga", 0.5179, 0.5065, 0.9992], ["Ga", 0.6844, 0.838, 0.0027], ["Ga", 0.5097, 0.001, 0.9955], ["Ga", 0.6701, 0.3303, 0.0031], ["Ga", 0.8098, 0.6585, 0.9958], ["Ga", 0.837, 0.1693, 0.0034], ["N", 0.1727, 0.6691, 0.0129], ["N", 0.3385, 0.0087, 0.0079], ["N", 0.1621, 0.1658, 0.007], ["N", 0.3384, 0.4957, 0.0113], ["N", 0.507, 0.833, 0.0118], ["N", 0.5013, 0.3319, 0.0131], ["N", 0.6672, 0.6711, 0.0168], ["N", 0.8368, 0.0065, 0.0167], ["N", 0.6647, 0.158, 0.0146], ["N", 0.8364, 0.5038, 0.013], ["N", 0.9998, 0.8255, 0.0109], ["N", 0.9964, 0.3354, 0.017], ["Ga", 0.1672, 0.6675, 0.0533], ["Ga", 0.335, 0.0026, 0.0508], ["Ga", 0.1666, 0.166, 0.0517], ["Ga", 0.3353, 0.4997, 0.0527], ["Ga", 0.5019, 0.8345, 0.0527], ["Ga", 0.499, 0.3325, 0.0531], ["Ga", 0.6673, 0.667, 0.055], ["Ga", 0.8336, 0.0006, 0.0553], ["Ga", 0.6657, 0.1642, 0.0539], ["Ga", 0.834, 0.5019, 0.0531], ["Ga", 0.9993, 0.8304, 0.0519], ["Ga", 0.9993, 0.3337, 0.0555], ["N", 0.0, 0.5, 0.0667], ["N", 0.1667, 0.8333, 0.0667], ["N", 0.0, 0.0, 0.0667], ["N", 0.1667, 0.3333, 0.0667], ["N", 0.3333, 0.6667, 0.0667], ["N", 0.3333, 0.1667, 0.0667], ["N", 0.5, 0.5, 0.0667], ["N", 0.6667, 0.8333, 0.0667], ["N", 0.5, 0.0, 0.0667], ["N", 0.6667, 0.3333, 0.0667], ["N", 0.8333, 0.6667, 0.0667], ["N", 0.8333, 0.1667, 0.0667], ["Ga", 0.0, 0.5, 0.107], ["Ga", 0.1667, 0.8333, 0.107], ["Ga", 0.0, 0.0, 0.107], ["Ga", 0.1667, 0.3333, 0.107], ["Ga", 0.3333, 0.6667, 0.107], ["Ga", 0.3333, 0.1667, 0.107], ["Ga", 0.5, 0.5, 0.107], ["Ga", 0.6667, 0.8333, 0.107], ["Ga", 0.5, 0.0, 0.107], ["Ga", 0.6667, 0.3333, 0.107], ["Ga", 0.8333, 0.6667, 0.107], ["Ga", 0.8333, 0.1667, 0.107], ["N", 0.1667, 0.6667, 0.1201], ["N", 0.3333, 1.0, 0.1201], ["N", 0.1667, 0.1667, 0.1201], ["N", 0.3333, 0.5, 0.1201], ["N", 0.5, 0.8333, 0.1201], ["N", 0.5, 0.3333, 0.1201], ["N", 0.6667, 0.6667, 0.1201], ["N", 0.8333, 1.0, 0.1201], ["N", 0.6667, 0.1667, 0.1201], ["N", 0.8333, 0.5, 0.1201], ["N", 0.0, 0.8333, 0.1201], ["N", 1.0, 0.3333, 0.1201], ["Ga", 0.1667, 0.6667, 0.1604], ["Ga", 0.3333, 1.0, 0.1604], ["Ga", 0.1667, 0.1667, 0.1604], ["Ga", 0.3333, 0.5, 0.1604], ["Ga", 0.5, 0.8333, 0.1604], ["Ga", 0.5, 0.3333, 0.1604], ["Ga", 0.6667, 0.6667, 0.1604], ["Ga", 0.8333, 1.0, 0.1604], ["Ga", 0.6667, 0.1667, 0.1604], ["Ga", 0.8333, 0.5, 0.1604], ["Ga", 0.0, 0.8333, 0.1604], ["Ga", 1.0, 0.3333, 0.1604], ["N", 0.0, 0.5, 0.1736], ["N", 0.1667, 0.8333, 0.1736], ["N", 0.0, 0.0, 0.1736], ["N", 0.1667, 0.3333, 0.1736], ["N", 0.3333, 0.6667, 0.1736], ["N", 0.3333, 0.1667, 0.1736], ["N", 0.5, 0.5, 0.1736], ["N", 0.6667, 0.8333, 0.1736], ["N", 0.5, 0.0, 0.1736], ["N", 0.6667, 0.3333, 0.1736], ["N", 0.8333, 0.6667, 0.1736], ["N", 0.8333, 0.1667, 0.1736], ["Ga", 0.0, 0.5, 0.2139], ["Ga", 0.1667, 0.8333, 0.2139], ["Ga", 0.0, 0.0, 0.2139], ["Ga", 0.1667, 0.3333, 0.2139], ["Ga", 0.3333, 0.6667, 0.2139], ["Ga", 0.3333, 0.1667, 0.2139], ["Ga", 0.5, 0.5, 0.2139], ["Ga", 0.6667, 0.8333, 0.2139], ["Ga", 0.5, 0.0, 0.2139], ["Ga", 0.6667, 0.3333, 0.2139], ["Ga", 0.8333, 0.6667, 0.2139], ["Ga", 0.8333, 0.1667, 0.2139], ["N", 0.1667, 0.6667, 0.2271], ["N", 0.3333, 1.0, 0.2271], ["N", 0.1667, 0.1667, 0.2271], ["N", 0.3333, 0.5, 0.2271], ["N", 0.5, 0.8333, 0.2271], ["N", 0.5, 0.3333, 0.2271], ["N", 0.6667, 0.6667, 0.2271], ["N", 0.8333, 1.0, 0.2271], ["N", 0.6667, 0.1667, 0.2271], ["N", 0.8333, 0.5, 0.2271], ["N", 0.0, 0.8333, 0.2271], ["N", 1.0, 0.3333, 0.2271], ["H", 0.3333, 1.0, 0.2481], ["H", 0.1667, 0.1667, 0.2481], ["H", 0.3333, 0.5, 0.2481], ["H", 0.5, 0.8333, 0.2481], ["H", 0.6667, 0.6667, 0.2481], ["H", 0.6667, 0.1667, 0.2481], ["H", 0.8333, 0.5, 0.2481], ["H", 0.0, 0.8333, 0.2481], ["H", 1.0, 0.3333, 0.2481], ["O", 0.6963, 0.2834, 0.9685], ["Si", 0.3538, 0.4951, 0.6288], ["O", 0.0324, 0.0961, 0.7106], ["Si", 0.7894, 0.5699, 0.6768], ["N", 0.1429, 0.0633, 0.6625], ["Si", 0.0675, 0.1949, 0.8404], ["O", 0.4927, 0.4936, 0.7163], ["Si", 0.2388, 0.7332, 0.7974], ["O", 0.0246, 0.8014, 0.8713], ["O", 0.9489, 0.8686, 0.8286], ["O", 0.1854, 0.0144, 0.7329], ["Mg", 0.6736, 0.9531, 0.8023], ["Si", 0.7023, 0.3659, 0.7727], ["N", 0.7796, 0.2698, 0.6586], ["Si", 0.266, 0.8434, 0.6362], ["Si", 0.3383, 0.8192, 0.9475], ["Mg", 0.3089, 0.044, 0.6831], ["O", 0.3763, 0.7082, 0.793], ["N", 0.6487, 0.5494, 0.9693], ["Si", 0.0389, 0.7912, 0.8378], ["O", 0.1242, 0.5776, 0.9253], ["N", 0.4977, 0.4867, 0.9141], ["Si", 0.8698, 0.1816, 0.6531], ["O", 0.9167, 0.4197, 0.6132], ["Si", 0.6445, 0.2465, 0.6821], ["Si", 0.3714, 0.5223, 0.7265], ["N", 0.491, 0.1859, 0.6677], ["Si", 0.1106, 0.6747, 0.668], ["Si", 0.1655, 0.0495, 0.6289], ["O", 0.0359, 0.0574, 0.7674], ["O", 0.9868, 0.1724, 0.9183], ["O", 0.3897, 0.5173, 0.764], ["Si", 0.6994, 0.8296, 0.6764], ["N", 0.6319, 0.81, 0.7683], ["N", 0.8424, 0.0024, 0.666], ["Si", 0.0294, 0.0033, 0.7361], ["N", 0.4961, 0.9506, 0.9572], ["N", 0.0339, 0.2589, 0.6692], ["O", 0.5912, 0.767, 0.928], ["O", 0.1148, 0.4415, 0.9721], ["Si", 0.3331, 0.3441, 0.9242], ["O", 0.4833, 0.9771, 0.8017], ["Si", 0.4464, 0.2254, 0.8041], ["O", 0.4584, 0.9002, 0.8514], ["O", 0.6502, 0.8675, 0.6111], ["N", 0.918, 0.0972, 0.8163], ["O", 0.1814, 0.9104, 0.6177], ["Si", 0.2985, 0.3654, 0.7799], ["Si", 0.0743, 0.4057, 0.8111], ["Mg", 0.8396, 0.9419, 0.6247], ["O", 0.9851, 0.9413, 0.912], ["O", 0.4357, 0.2282, 0.7214], ["Si", 0.4617, 0.7015, 0.766], ["O", 0.94, 0.6278, 0.83], ["Mg", 0.4867, 0.2905, 0.6357], ["O", 0.6374, 0.2897, 0.6124], ["Si", 0.3886, 0.963, 0.8308], ["O", 0.8333, 0.8587, 0.9744], ["Si", 0.2031, 0.5209, 0.9454], ["O", 0.1198, 0.5394, 0.6791], ["O", 0.8431, 0.5125, 0.7818], ["Si", 0.7311, 0.879, 0.7391], ["O", 0.7706, 0.0421, 0.7396], ["O", 0.7961, 0.7233, 0.6124], ["O", 0.9232, 0.5285, 0.9582], ["O", 0.919, 0.1795, 0.9695], ["Si", 0.5033, 0.8114, 0.6285], ["O", 0.7587, 0.7239, 0.8988], ["O", 0.5185, 0.7013, 0.8769], ["O", 0.6666, 0.1575, 0.7065], ["N", 0.4004, 0.3015, 0.9525], ["Si", 0.0521, 0.1453, 0.7939], ["O", 0.2228, 0.367, 0.6134], ["N", 0.1095, 0.5689, 0.8003], ["O", 0.6891, 0.4178, 0.9258], ["Si", 0.6765, 0.121, 0.7384], ["O", 0.1598, 0.1531, 0.8193], ["Si", 0.1672, 0.4231, 0.679], ["O", 0.6639, 0.8168, 0.7089], ["O", 0.2647, 0.8327, 0.7704], ["O", 0.5102, 0.9921, 0.7462], ["Si", 0.0498, 0.6571, 0.9401], ["O", 0.2256, 0.2085, 0.9038], ["Si", 0.5762, 0.8654, 0.8657], ["Si", 0.5785, 0.6568, 0.9033], ["Si", 0.9367, 0.5195, 0.8073], ["Si", 0.7797, 0.3715, 0.6316], ["O", 0.6129, 0.3184, 0.8022], ["Si", 0.8704, 0.1723, 0.9384], ["Si", 0.873, 0.9582, 0.84], ["O", 0.7365, 0.0158, 0.9364], ["O", 0.3887, 0.8207, 0.916], ["Si", 0.0565, 0.1054, 0.8996], ["N", 0.2467, 0.8438, 0.6709], ["N", 0.6911, 0.4247, 0.6976], ["O", 0.6185, 0.4224, 0.7529], ["O", 0.028, 0.0211, 0.6114], ["N", 0.4259, 0.9091, 0.6195], ["N", 0.7227, 0.6874, 0.6669], ["N", 0.5143, 0.4968, 0.6212], ["Si", 0.9295, 0.7842, 0.8979], ["O", 0.8757, 0.8657, 0.7372], ["O", 0.4073, 0.1203, 0.8313], ["Si", 0.571, 0.4411, 0.9427], ["O", 0.91, 0.3643, 0.8167], ["O", 0.276, 0.2695, 0.7531], ["O", 0.2427, 0.4223, 0.9288], ["O", 0.5619, 0.8125, 0.6597], ["N", 0.2132, 0.8341, 0.8248], ["O", 0.6211, 0.9628, 0.8929], ["Si", 0.413, 0.9823, 0.7714], ["Si", 0.6862, 0.605, 0.6342], ["N", 0.3821, 0.6511, 0.6169], ["N", 0.1777, 0.7949, 0.9577], ["Si", 0.0247, 0.0993, 0.677], ["O", 0.3935, 0.3414, 0.802], ["O", 0.1348, 0.6757, 0.6336], ["N", 0.131, 0.3266, 0.7875], ["O", 0.8499, 0.2992, 0.9273], ["O", 0.4026, 0.68, 0.7337], ["N", 0.7521, 0.5001, 0.6441], ["O", 0.9611, 0.6946, 0.9193], ["O", 0.2265, 0.4279, 0.711], ["O", 0.3116, 0.172, 0.6148], ["O", 0.3117, 0.472, 0.6614], ["Si", 0.7877, 0.3821, 0.9443], ["Mg", 0.7957, 0.871, 0.937], ["O", 0.1186, 0.3607, 0.8409], ["Si", 0.3216, 0.1556, 0.7457], ["N", 0.3799, 0.1171, 0.775], ["Si", 0.5664, 0.3964, 0.7212], ["O", 0.8587, 0.1419, 0.6198], ["O", 0.9596, 0.6493, 0.6804], ["N", 0.7015, 0.8953, 0.8422], ["Si", 0.5652, 0.9128, 0.9255], ["N", 0.9983, 0.0799, 0.8662], ["N", 0.7301, 0.2439, 0.7613], ["O", 0.332, 0.6661, 0.96]]}, "definitions": "The barrier for holes is the channel's valence edge less the insulator's, and that for electrons is the insulator's conduction edge less the channel's. By our own rule, the glass's valence edge passes over one filled level for every 20 anions, which in oxides usually puts it 0.2 to 0.7 eV under the highest, and with nitrogen can put it further. Its conduction edge passes over up to as many empty levels that are spread over fewer than ten atoms.", "run_times": ["r²SCAN and HSE06 on the channel's crystal (4 atoms): 11 s on 16 vCPUs (Intel Xeon).", "melt, quench and vibrations of the glass with PET-MAD, 6 runs (127 atoms): 2,541 to 2,855 s each on 4 vCPUs (AMD EPYC).", "r²SCAN relaxation of the glass in the DFT code, 6 runs (127 atoms): 111 to 355 s each on 16 vCPUs (AMD EPYC, Intel Xeon).", "levels of the glass in the DFT code, once with HSE06 and twice with dielectric-dependent PBE0, 6 runs (127 atoms): 191 to 591 s each on 16 vCPUs (AMD EPYC, Intel Xeon).", "melt and quench of the insulator on the channel with PET-MAD, 10 runs (306 atoms): 880 to 1,679 s each on 16 vCPUs (AMD EPYC, Intel Xeon).", "r²SCAN relaxation of the stack in the DFT code, 10 runs (396 atoms): 346 to 1,397 s each on 16 vCPUs (AMD EPYC, Intel Xeon)."]}